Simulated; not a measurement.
{"formula": "Bi6O8F", "space_group": "R-3", "property": "optical response and colour of a metal", "method": {"name": "r²SCAN", "program": "dft", "known_error": "In our tests on 21 metals, its reflectance near 633 nm missed the measured one by 4 percentage points in the median, but by 19 to 28 in copper, TiN and AuAl₂, and in an earlier test by 38 in VN."}, "notes": ["The spectrum is that of independent particles, without local fields or spin–orbit coupling. The free electrons' damping isn't calculated, but taken as 0.1 eV. The transitions between bands are smeared by 0.1 eV, and their lifetimes, which would smooth peaks and dips, are left out.", "A reflectance is a flat surface's at normal incidence, and the colour is that of its mirror reflection in daylight. They and ε are means over polarisations. The film is free-standing and has that mean ε, and the sunlight is AM1.5G. The sphere is far smaller than the wavelength, and a value for a range is a mean over photon energy. The dip is the lowest clear local minimum from 390 to 750 nm, and its place is only rough.", "The lowest plasmon is taken as the first energy at which ε₁ rises through zero with an ε₂ under 2, or under 5 if that zero is sharp. The strongest peak of energy loss can lie far higher."], "structure": {"cell": {"a": 6.967, "c": 18.243}, "sites": [["Bi", "18f", 0.004, 0.3037, 0.5809], ["O", "6c", 0, 0, 0.3698], ["O", "18f", -0.0019, 0.3157, 0.4582], ["F", "3a", 0, 0, 0]], "relaxed_in": "r²SCAN", "starting_structure": "a calculated one from the Alexandria database"}, "values": {"unscreened_plasma_energy_of_free_electrons_eV": 2.43, "least_unscreened_plasma_energy_over_polarisations_eV": 2.33, "polarisation_of_plasmon_and_onset": "along c", "lowest_plasmon_eV": 1.31, "interband_onset_eV": null, "width_of_clear_window_above_plasmon_eV": 2.06, "reflectance_percent": {"450 nm": 15, "550 nm": 15, "633 nm": 11, "650 nm": 10}, "permittivity_at_633_nm": {"ε1": 3.8, "ε2": 0.58}, "dip_in_reflectance": {"wavelength_nm": 690, "reflectance_percent": 9}, "interband_ε2": {"0.5 eV": 6.9, "0.75 eV": 2.1, "1 eV": 1.6, "1.25 eV": 1.2, "1.5 eV": 1.4, "2 eV": 0.5, "3 eV": 0.81, "5 eV": 4.9}, "colour_CIELAB": {"L*": 44, "a*": -5, "b*": -3, "C*": 6}, "sunlight_absorbed_by_an_opaque_piece_percent": 78, "daylight_through_a_10_nm_film_percent": 86, "width_of_hyperbolic_range_eV": 0.01, "absorption_of_a_small_sphere_in_water_um2_per_um3": {"400 to 700 nm": 3.4, "700 to 1350 nm": 12}, "mean_interband_ε2_from_800_to_2500_nm": 2.0}, "ground_state": {"method": "r²SCAN", "program": "dft", "energy_above_hull_meV_per_atom": 112, "magnetic_order": "none"}, "notes_on_the_results": {"notes": ["The free electrons' plasma energy is 2.43 eV (2.3 across c and 2.6 along c). The plasmon is given for light polarised along c, where the crystal conducts best. With the transitions between bands, the lowest plasmon lies at 1.31 eV, where that polarisation's ε₁ rises through zero and ε₂, with the free electrons' part, is 0.79. By axis, the lowest plasmons are: none under 8 eV (a zero at 1.02 eV is too damped) across c and 1.31 eV along c.", "Up to 8 eV, the mean ε₂ of the transitions between bands has local peaks of 1.3 at 2.4 eV and 9.3 at 6.8 eV. For light polarised along c, the ε₂ of the transitions between bands is already over 1 at 0.3 eV, the lowest energy that is looked at, so no onset is given. But it falls under 1 higher up. Counting only energies below 5 eV, it stays there longest from 0.99 eV, and that stretch ends at 3.37 eV. It stays under 1 from the plasmon up to 3.37 eV, which is a clear window of 2.06 eV.", "At 633 nm, depending on the polarisation, it reflects 11% across c and 9% along c, a contrast of 2 points.", "Between 0.5 and 5 eV, a small sphere of it in water absorbs with its most prominent peak at 1.04 eV, where its cross-section for each volume is 33 μm² per μm³ and ε is −3.4 + 1.5i for the polarisation that absorbs most. The sphere's plasmon needs ε₁ near −3.5 and a small ε₂.", "From 7.23 eV to 7.74 eV, ε₁ is negative for one polarisation and positive for another, and that is the widest of several such stretches. But to count as hyperbolic it has to be larger in size than ε₂ in both, and no such range is 0.05 eV wide. Within that stretch it comes nearest at 7.41 eV, where ε is −0.54 + 7.3i across c and 0.59 + 7.9i along c.", "The remaining notes are on the crystal's structure and ground state.", "The ground state's Fermi level lies about 0.6 eV above a gap of about 2.6 eV, with 1 electron between them for every 15 atoms.", "Spin–orbit coupling takes the ground state's density of states at the Fermi level from 0.24 to 0.36 per eV per atom."]}, "run_times": {"this_property": ["r²SCAN single point with independent-particle optics (15 atoms, 320 k-points, 150 bands, k·p interpolation between the k-points): 91 s on 16 vCPUs (Intel Xeon)."]}}